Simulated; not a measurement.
{"formula": "Sc8Ge3PSe4", "space_group": "R-3m", "property": "Bader charges", "method": {"name": "r²SCAN, with Bader's analysis of the density", "program": "our DFT code", "known_error": "In our tests on over 100 crystals, our DFT code's and VASP's mean charges of an element differed by 0.01 e in the median, and by about 0.3 e at most, in perchlorates, where our DFT code's match a calculation with all the electrons."}, "notes": ["A Bader charge is not an oxidation state: in a salt it's usually smaller, and in an alloy it also counts how the atoms share the space.", "Our own script averages the atoms' charges, and gives any maximum of the density on a bond between two like atoms of a non-metal or metalloid to those atoms.", "Electrons between the atoms, as in an electride, count as an atom's unless the density has a maximum there."], "values": {"mean_charges_e": {"Sc": 1.64, "Ge": -1.87, "P": -1.85, "Se": -1.41}, "mean_basin_volumes_Å3": {"Sc": 11.3, "Ge": 30.1, "P": 28.7, "Se": 29.9}}, "structure": {"cell": {"a": 7.72, "c": 19.125}, "sites": [["Sc", "6c", 0, 0, 0.2459], ["Sc", "18h", 0.166, 0.834, 0.5775], ["Ge", "9d", 0.5, 0, 0.5], ["P", "3b", 0, 0, 0.5], ["Se", "3a", 0, 0, 0], ["Se", "9e", 0.5, 0, 0]], "relaxed_in": "r²SCAN", "starting_structure": "a calculated one from the Alexandria database"}, "ground_state": {"method": "r²SCAN", "program": "our DFT code", "energy_above_hull_meV_per_atom": 0, "magnetic_order": "none"}, "run_times": {"this_property": ["Our DFT code, r²SCAN single point with Bader charges (16 atoms, 9×9×9 k-mesh): 26 s on 16 vCPUs (AMD EPYC)."]}}